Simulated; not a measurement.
{"formula": "Rb3AlSb2", "space_group": "Ibam", "property": "refractive index and optical absorption", "method": {"name": "r²SCAN+rVV10 by independent particles, moved to HSE06's gap, without excitons, local fields, phonons or spin–orbit coupling", "program": "dft", "known_error": "In our tests on 54 crystals with direct gaps over 1.2 eV, it missed the refractive index measured below the gap by 3% on average, while Abbe numbers were about a quarter too high, and absorption near the edge was often only half the measured."}, "notes": ["If p, d or f levels of Sb form a band edge, spin–orbit coupling mixes them, which can brighten a weak or forbidden transition, though not one that parity forbids, and can shrink the spread between polarisations.", "The onsets share the error of HSE06's gap. In our tests on 150 semiconductors to which it gave 1 to 4 eV, HSE06 missed the measured gap by 0.3 eV on average, and was up to about 1 eV too narrow in ionic ones.", "The remaining notes are on the crystal's structure and ground state.", "Without spin–orbit coupling, a narrow gap in r²SCAN+rVV10 of a compound of Sb, Te, Hg or Tl can be too wide as well as too narrow."], "structure": {"cell": {"a": 8.681, "b": 15.373, "c": 7.246}, "sites": [["Rb", "4a", 0, 0, 0.25], ["Rb", "8j", 0.2058, 0.3248, 0], ["Al", "4b", 0.5, 0, 0.25], ["Sb", "8j", 0.1771, 0.5909, 0]], "relaxed_in": "r²SCAN+rVV10", "starting_structure": "a calculated one, made by putting other elements into a structure from the Materials Project or the Crystallography Open Database and relaxing it with the learned potential PET-OMat"}, "values": {"refractive_index_at_long_wavelengths": 2.61, "electronic_permittivity": 6.82, "refractive_index_at_589_nm": 3.1, "refractive_index_at_589_nm_by_polarisation": {"along a": 3.34, "along b": 2.73, "along c": 3.21}, "birefringence_at_long_wavelengths": 0.131, "birefringence_at_589_nm": 0.613, "abbe_number": null, "onset_of_direct_absorption_at_1_per_μm_eV": 1.57, "onset_above_band_gap_eV": 0.35, "onset_of_direct_absorption_at_10_per_μm_eV": 1.95, "direct_absorption_at_589_nm_per_μm": 14, "efficiency_of_an_ideal_solar_cell_0.5_μm_thick_by_direct_absorption_percent": 22.6}, "ground_state": {"method": "r²SCAN+rVV10", "program": "dft", "energy_above_hull_meV_per_atom": 3, "magnetic_order": "none"}, "notes_on_the_results": {"notes": ["Every transition is moved up by 0.30 eV, which makes the least direct gap 1.22 eV, as in HSE06. That is also its band gap.", "The transition across r²SCAN+rVV10's least direct gap, at Γ, is forbidden or nearly so: its Kane energy 2|p|²/m is under 0.01 eV. The first transition at that point whose mean Kane energy is 1 eV or more lies 0.31 eV higher.", "Direct absorption that is under 1 per μm, but can still matter in a thick piece, begins at the least direct gap of 1.22 eV.", "Some polarisation reaches 1 per μm at 1.55 eV, and at 1.64 eV all of them do, a spread of 0.09 eV. By axis, it is first reached at 1.55 eV along a, 1.55 eV along b and 1.64 eV along c.", "Up to 8 eV, the mean ε₂, smoothed by 0.1 eV, has a peak of 11 at 4.1 eV.", "Light of 589 nm lies above the direct gap, so the index there is the real part of a complex one, which we haven't tested and which can change fast with the wavelength. The mean index doesn't rise from 656 nm to 486, where it is 3.28 and 2.90, so it has no Abbe number.", "Sunlight (AM1.5G) offers 38.9 mA/cm² above the band gap of 1.22 eV, of which a film 500 nm thick on a mirror, with no reflection at its front, absorbs 26.7. With only the radiative loss of a perfect absorber with that gap, a film's efficiency would be 22.6%."]}, "run_times": {"this_property": ["HSE06 single point with band energies (12 atoms, 32 k-points, bands at 4 k-points): 19 s on 32 vCPUs (Intel Xeon).", "r²SCAN+rVV10 single point with independent-particle optics (12 atoms, 75 k-points, 141 bands, k·p interpolation between the k-points): 75 s on 4 vCPUs (Intel Xeon).", "r²SCAN+rVV10 single point with independent-particle optics (12 atoms, 75 k-points, 1 k-point for the optics, 22 empty bands): 81 s on 4 vCPUs (Intel Xeon).", "Together these used 21 vCPU-minutes."]}}